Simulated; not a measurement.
{"formula": "Hf2Ti3In3", "space_group": "Immm", "property": "magnetic ordering temperature, exchange couplings and magnons", "method": {"name": "r²SCAN linear response, with a classical Monte Carlo", "program": "The DFT code and UppASD 6.0.2"}, "notes": ["The spins are turned slightly, with all the electrons free to relax, and the energy is mapped on E = −Σ J e·e over pairs of unit vectors, so a positive J favours parallel spins.", "The model leaves out anisotropy, which can hold a collinear order against a small gain.", "The Curie–Weiss temperature is much rougher than an ordering temperature, and can have the wrong sign where couplings compete.", "A coupling's neighbours are the number of such pairs that an atom of its first site has, on average.", "An element's sites are numbered as they come in the structure.", "The values leave out spin–orbit coupling.", "The remaining notes are on the crystal's structure and ground state.", "r²SCAN can give a metal moments that are too large, or that the real one lacks, and can choose the wrong order."], "caution": "Some of these results are doubtful; see the notes after them.", "values": {"neel_temperature_K": null, "mean_field_temperature_K": null, "curie_weiss_temperature_K": 7.9, "model_keeps_the_order": false, "magnon_bandwidth_meV": null, "mean_spins_with_what_they_induce_μB": {"Ti1": 1.14, "Ti2": 0.99}, "chief_couplings": [{"pair": "Ti1–Ti2", "distance_Å": 2.99, "neighbours": 4, "spins": "parallel", "J_meV": 15.5}, {"pair": "Ti1–Ti2", "distance_Å": 5.24, "neighbours": 8, "spins": "opposed", "J_meV": 1.5}, {"pair": "Ti2–Ti2", "distance_Å": 4.22, "neighbours": 2, "spins": "parallel", "J_meV": -6.3}, {"pair": "Ti2–Ti2", "distance_Å": 4.22, "neighbours": 1, "spins": "parallel", "J_meV": 3.9}, {"pair": "Ti2–Ti2", "distance_Å": 6.03, "neighbours": 4, "spins": "opposed", "J_meV": -5.7}, {"pair": "Ti2–Ti2", "distance_Å": 6.03, "neighbours": 1, "spins": "opposed", "J_meV": -3.1}, {"pair": "Ti2–Ti2", "distance_Å": 6.03, "neighbours": 1, "spins": "opposed", "J_meV": -1.5}, {"pair": "Ti2–Ti2", "distance_Å": 8.2, "neighbours": 2, "spins": "parallel", "J_meV": -5.3}, {"pair": "Ti2–Ti2", "distance_Å": 8.2, "neighbours": 2, "spins": "opposed", "J_meV": -3.8}, {"pair": "Ti1–Ti1", "distance_Å": 4.22, "neighbours": 2, "spins": "parallel", "J_meV": -3.4}, {"pair": "Ti1–Ti1", "distance_Å": 4.3, "neighbours": 2, "spins": "opposed", "J_meV": -7.2}]}, "structure": {"cell": {"a": 4.301, "b": 4.225, "c": 17.641}, "sites": [["Hf", "4i", 0, 0, 0.2459], ["Ti", "2a", 0, 0, 0], ["Ti", "4j", 0.5, 0, 0.3803], ["In", "2c", 0.5, 0.5, 0], ["In", "4j", 0.5, 0, 0.1243]], "relaxed_in": "r²SCAN", "starting_structure": "a calculated one from the Alexandria database"}, "ground_state": {"method": "r²SCAN", "program": "dft", "energy_above_hull_meV_per_atom": 13, "magnetic_order": "antiferromagnetic"}, "notes_on_the_results": {"notes": ["In this calculation it is a metal.", "All of one atom's couplings add up to: Ti1 +55.1, Ti2 +59.5 meV. In such a sum each counts as positive where it favours this order. The model fades them out between 12 and 24 Å, and each sum is of the faded ones, though the chief couplings are given whole. Couplings that aren't listed change these sums markedly. Pairs that the crystal's symmetry relates have different couplings in this order, which no Heisenberg model on a rigid lattice would give. The couplings are therefore averaged for all but the magnons, and then add up to: Ti1 +55.6, Ti2 +53.0 meV. In the model, parallel spins lie 28 meV per spin above this order, with the structure held.", "Cooled in UppASD, the model ends in a spiral or canted state, 0.28 meV per spin below this order. That gain is 1.0% of the cooled state's energy. In that state the Ti2–Ti2 pairs at 8.20 Å that are parallel in this order have a mean cosine of −0.40, and the Ti2–Ti2 pairs at 8.20 Å that are opposed in this order have a mean cosine of −0.22.", "In a classical Monte Carlo (UppASD) the cooled state orders at 120 K, against 210 K in mean field. Since that state isn't the collinear order that was calculated, neither of its temperatures is given as a value. Couplings from small turns may not hold so far from the calculated order, so they suggest only that turning some spins would lower it. In one direction its order has next to no stiffness, since its layers or chains are hardly coupled or since couplings cancel, and a lone layer or chain of such spins never quite orders. So the Monte Carlo's figure is only an estimate: the temperature at which the order spreads across the finite sample that was simulated, or across one of its layers. Whether and where the real crystal orders would depend on its anisotropy and on quantum fluctuations, which are left out.", "The response is on a k-mesh of 288 points, with a smearing of 0.1 eV.", "A metal's distant couplings converge slowly. In our test on 142 metals of up to 16 atoms, by the force theorem, a k-mesh 1.5 times as fine, with the couplings faded out by 36 Å, changed the mean-field temperature by a median 1%. It changed those stiffnesses and magnon speeds that we would give as values by a median 3%, and one in ten by over 14%, and it reversed the order's stability against small turns in 9 of the metals."]}, "run_times": {"this_property": ["r²SCAN single point (16 atoms, 60 k-points, spin-polarised, light settings): 10 s on 16 vCPUs (AMD EPYC).", "r²SCAN single point with exchange couplings (16 atoms, 288 k-points, spin-polarised): 12 min on 16 vCPUs (Intel Xeon).", "UppASD, classical Heisenberg Monte Carlo temperature scan with the model's ground state and spin waves (6 spins and 3,260 couplings per cell, supercells of some thousands of spins): 21 min on 2 vCPUs (AMD EPYC).", "Together these used 3.9 vCPU-hours."]}}